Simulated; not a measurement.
{"material": "amorphous Hf₉₄Mg₆ oxide", "family": "amorphous high-κ oxides", "design": {"base": "Hf", "second": "Mg", "second_percent": 6, "third": null, "third_percent": 0, "fourth": null, "fourth_percent": 0, "nitrogen": 0}, "nominal_atomic_percent": {"Hf": 31.97, "Mg": 2.04, "O": 65.99}, "method": "The learned potential PET-MAD-S 1.6 cooled 6 melts of about 100 atoms (starting temperature 4200 to 4500 K) at 93 to 300 K/ps, with its pressure corrected to DFT's, to 45% of their starting temperature, and then to 300 K in a few ps. r²SCAN+rVV10 then relaxed each glass's atoms and volume at 0 K. Springs kept the hot anions from pairing. So fast a quench leaves more disorder than a real glass has, and the composition may really crystallise or unmix. VASP then calculated the cells in r²SCAN+rVV10 at one k-point, without spin. A cell counts as relaxed if no force is over 0.15 eV/Å. A learned potential proposes how the ions follow a strain or a field, and directions in which it slides are pinned. That can leave one cell's modulus a fifth too high. The moduli are Voigt's averages, an upper bound. Neighbours are counted within 1.32 times the cation's usual distance to its three nearest anions, and their means are over the cations. The mean bond length averages each kind of bond's median. The formation energy is from the elements' crystals and molecules, whose runs had their own cutoff and k-meshes, with no correction. The electrons' responses are plain r²SCAN's. The spectrum is of independent electrons on a finer mesh, with the empty bands raised by HSE06's shift. Tauc's line is fitted where α is 30,000 to 200,000 per cm, and no gap is given where it ends well below the cells' lowest transitions. The index is at 633 nm, from ε∞ in a finite field, with that spectrum's dispersion.", "check_against_measurements": {"summary": "Against measurements on dense films and bulk glasses of oxides and oxynitrides, this method's mean error, and its root-mean-square error in a change, were: density 1% low and 5% (45 cases); Young's modulus 18% low and 21% (29 cases); index 1% high and 3% (34 cases); dielectric constant κ 3% low and 37% (76 cases); Tauc gap 13% low and 23% (31 cases, and 1 with no value). Over amorphous materials of all sorts, they were 1% high and 2% for 50 bond lengths, and 1% high and 13% for 53 coordination numbers. No formation energy or thermal conductivity was compared.", "properties": {"density": {"bar": "met", "least_change_taken_as_resolved": "12%"}, "Young's modulus": {"bar": "missed, with an error in a change of 21% (23% among films), against a bar of 11% and 64% for predicting no change", "least_change_taken_as_resolved": "26%"}, "refractive index": {"bar": "missed, with an error in a change of 4.1% among films, against a bar of 3.5% and 19% for predicting no change", "least_change_taken_as_resolved": "7%"}, "dielectric constant κ": {"bar": "missed, with an error in a change of 37% (45% among films), against a bar of 15% and 90% for predicting no change", "least_change_taken_as_resolved": "57%"}, "Tauc gap": {"bar": "missed, with an error in a change of 23%, against a bar of 9% and 39% for predicting no change", "least_change_taken_as_resolved": "26%"}, "mean bond length": {"bar": "missed, with an error in a change of 2.7% among films, against a bar of 2% and 22% for predicting no change", "least_change_taken_as_resolved": "4%"}, "mean coordination number": {"bar": "missed, with an error in a change of 13% (15% among films), against a bar of 10% and 69% for predicting no change", "least_change_taken_as_resolved": "17%"}}}, "density_g_per_cm3": {"mean": 9.277, "standard_error": 0.078, "cells": 6}, "youngs_modulus_gpa": {"mean": 153.988, "standard_error": 5.221, "cells": 6}, "refractive_index": {"mean": 2.077, "standard_error": 0.013, "cells": 4}, "static_dielectric_constant": {"mean": 18.39, "standard_error": 0.679, "cells": 4}, "tauc_gap_ev": {"mean": 5.511, "standard_error": 0.059, "cells": 4}, "mean_coordination": {"mean": 6.333, "standard_error": 0.018, "cells": 6}, "mean_bond_length_angstrom": {"mean": 2.1, "standard_error": 0.001, "cells": 6}, "formation_energy_ev_per_atom": {"mean": -3.699, "standard_error": 0.007, "cells": 6}, "reuss_lower_bound_on_youngs_modulus_gpa": 138.56, "neighbours": {"Hf": {"O": {"number": 6.385, "median_distance_angstrom": 2.102}}, "Mg": {"O": {"number": 5.5, "median_distance_angstrom": 2.06}}, "O": {"Hf": {"number": 3.096, "median_distance_angstrom": 2.102}, "Mg": {"number": 0.167, "median_distance_angstrom": 2.06}}}, "spectrum": {"note": "Near and below the gap it includes the defect states that so fast a quench leaves.", "photon_energy_ev": [4.5, 5.0, 5.5, 6.0, 6.5, 7.0, 7.5, 8.0, 8.5], "epsilon_2": [0.0, 0.0, 0.03, 0.343, 1.232, 2.723, 4.19, 5.193, 5.481]}, "notes_on_the_results": {"remarks": ["1 of the 6 melts showed Bragg peaks at first, and ended amorphous only when cooled again, faster.", "HSE06's highest filled and lowest empty levels at Γ, which may be a defect's, lie 5.19, 5.50, 5.54, 5.43 eV apart in the cells. It puts the six levels on each side of the gap 1.10 eV further apart, on average, than r²SCAN does.", "Tauc's line is fitted to the cells' mean r²SCAN spectrum of independent electrons, raised by that much, where α is 30,000 to 200,000 cm⁻¹. α first reaches 10,000 cm⁻¹ at 5.70 eV and 100,000 cm⁻¹ at 6.35 eV.", "The cells' own indices are 2.093, 2.090, 2.039, 2.085, and those cells' mean density is 9.243 g/cm³."]}, "run_times": ["melt and quench on the learned potential PET-MAD-S 1.6 (with VASP's single points, to correct its pressure), 6 runs (100 atoms): 6,695 to 9,202 s each on 4 vCPUs (AMD EPYC).", "r²SCAN+rVV10 relaxation in VASP, 6 runs (100 atoms): 271 to 795 s each on 16 vCPUs (AMD EPYC, Intel Xeon).", "r²SCAN response to a field in VASP, 4 runs (100 atoms): 1,094 to 3,861 s each on 16 vCPUs (AMD EPYC).", "r²SCAN+rVV10 force constants in VASP, 4 runs (100 atoms): 610 to 1,038 s each on 16 vCPUs (AMD EPYC).", "r²SCAN+rVV10 elastic constants in VASP, 6 runs (100 atoms): 793 to 1,322 s each on 16 vCPUs (AMD EPYC, Intel Xeon).", "HSE06 levels in VASP, 4 runs (100 atoms): 163 to 388 s each on 16 vCPUs (AMD EPYC, Intel Xeon).", "r²SCAN optical spectrum in VASP, 4 runs (100 atoms): 572 to 1,087 s each on 16 vCPUs (AMD EPYC)."]}